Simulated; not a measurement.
{"formula": "KBa4Bi3O", "space_group": "I4/mcm", "property": "band gap", "method": {"name": "HSE06, without phonons or spin–orbit coupling, but for the values that name the coupling", "program": "dft", "known_error": "In our tests on 56 compounds of Tl, Pb or Bi, HSE06 without spin–orbit coupling missed the measured gap by 0.5 eV on average, and was usually too wide."}, "notes": ["HSE06's band edges were sought on its k-mesh, at points where the ground state's bands lie at or near their edges, and where its own levels pointed to a narrower gap. So a place that symmetry doesn't fix is usually taken from those bands, and is only rough.", "The change that spin–orbit coupling makes to the gap is from HSE06 made self-consistent with it.", "In our tests on 16 gaps under 4 eV, HSE06 with the coupling was 0.2 eV narrower than measured on average, and it can be 1 eV narrower in an ionic crystal.", "Coordinates of k are in the reciprocal axes of the conventional cell."], "values": {"band_gap_eV": 1.34, "gap_type": "indirect", "valence_top_at": "Γ", "conduction_bottom_at": "near k = (0.27, 0.27, 0)", "least_direct_gap_eV": 1.43, "least_direct_gap_at": "near k = (0.25, 0.25, 0)", "band_gap_with_spin_orbit_eV": 1.09, "least_direct_gap_with_spin_orbit_eV": 1.19}, "structure": {"cell": {"a": 8.984, "c": 16.712}, "sites": [["K", "4c", 0, 0, 0], ["Ba", "16l", 0.1563, 0.6563, 0.1555], ["Bi", "4a", 0, 0, 0.25], ["Bi", "8h", 0.3794, 0.8794, 0], ["O", "4b", 0, 0.5, 0.25]], "relaxed_in": "r²SCAN+rVV10", "starting_structure": "a measured one from the Crystallography Open Database"}, "ground_state": {"method": "r²SCAN+rVV10", "program": "dft", "energy_above_hull_meV_per_atom": 0, "band_gap_eV": 1.06, "band_gap_with_spin_orbit_eV": 0.85, "magnetic_order": "none"}, "notes_on_the_results": {"notes": ["At their nearest, the two edges' k-points lie 0.26 Å⁻¹ apart."]}, "run_times": {"this_property": ["HSE06 single point with band energies (18 atoms, 3×3×3 k-mesh, bands at 6 k-points): 38 s on 32 vCPUs (AMD EPYC).", "HSE06 single point with band energies (18 atoms, 9 k-points, bands at 2 k-points): 25 s on 16 vCPUs (AMD EPYC).", "HSE06+SOC single point with band energies (18 atoms, 9 k-points, bands at 2 k-points): 2.5 min on 32 vCPUs (AMD EPYC).", "Together these used 1.8 vCPU-hours."]}}